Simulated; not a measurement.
{"formula": "CaGaSn", "space_group": "P6_3/mmc", "property": "phonon-limited electrical resistivity", "method": {"name": "Harmonic phonons and their coupling to the electrons by linear response in PBEsol, with spin–orbit coupling, and then the Boltzmann equation, whose result our own script scales to the converged plasma energy", "program": "dft", "known_error": "In our tests on 16 heavy metals it gave 0.6 to 1.3 times the measured resistivities, and typically 0.85 times."}, "notes": ["The mesh of phonons stands for a supercell 13 Å wide. The electrons' smearing of 0.4 eV, with which the phonons were calculated, can hide a weak charge-density wave. For the sums over the Fermi surface, the phonons and their coupling were interpolated onto a much denser mesh.", "The resistivity that is given without an axis is the inverse of the conductivity's mean over directions, the mean free path is a mean too, and the plasma energy a root mean square.", "The wire is a square one along the best of three directions at right angles, whose walls scatter every electron diffusely. Wires in other directions may differ: in our two tests on cubic metals, they gave up to 7% more in NiAl, and about twice as much in ReO₃.", "In our tests on 19 superconductors, which were without spin–orbit coupling, λ in PBEsol missed the value inferred from experiment by a factor of 1.4 on average.", "It's in PBEsol since we don't run r²SCAN's linear response with spin–orbit coupling."], "caution": "Some of these results are doubtful; see the notes after them.", "values": {"resistivity_300K_microohm_cm": 42, "resistivity_by_axis_300K_microohm_cm": {"a": 39, "c": 49}, "resistivity_rise_300K_percent_per_K": 0.35, "resistivity_77K_microohm_cm": 7.6, "resistivity_of_8nm_wire_along_best_of_three_axes_300K_microohm_cm": 93, "current_weighted_mean_free_path_300K_nm": 16, "drude_lifetime_300K_fs": 29, "electronic_thermal_conductivity_by_wiedemann_franz_300K_W_per_m_K": 17, "plasma_energy_eV": 2.0, "plasma_energy_by_axis_eV": {"a": 2.1, "c": 1.9}, "root_mean_square_fermi_speed_1e6_m_per_s": 0.51, "states_of_both_spins_at_fermi_level_per_eV_per_atom": 0.15, "electron_phonon_coupling_lambda": 0.14, "transport_electron_phonon_coupling": 0.14, "phonon_energy_below_which_half_of_the_transport_coupling_lies_meV": 15, "phonon_energy_below_which_half_of_the_resistivity_at_77K_lies_meV": 9.6}, "structure": {"cell": {"a": 4.468, "c": 17.753}, "sites": [["Ca", "2a", 0, 0, 0], ["Ca", "2b", 0, 0, 0.25], ["Ga", "4f", "1/3", "2/3", 0.1665], ["Sn", "4f", "1/3", "2/3", 0.6146]], "relaxed_in": "r²SCAN", "starting_structure": "a calculated one from the Materials Project"}, "ground_state": {"method": "r²SCAN", "program": "dft", "energy_above_hull_meV_per_atom": 0, "magnetic_order": "none"}, "notes_on_the_results": {"notes": ["The values aren't for the structure given, but for the one to which it relaxes again in PBEsol without spin–orbit coupling, where its volume is 3.2% smaller and its cell's proportions change by 2%.", "In μΩ cm, the resistivity is 1207 times the transport coupling, λ_tr, over the square of the plasma energy in eV, times 0.97 for how fully 300 K excites the phonons, and times 1.01 for the rest: the current favours the states that scatter least, and the bands change within kT of the Fermi level. The rise with temperature and the value at 77 K are by Ziman's formula, which at 77 K lay 10 to 80% above the full Boltzmann equation in our tests.", "The mean free path isn't scaled to the converged plasma energy, and its convergence with the mesh for the Fermi surface wasn't checked. With an eighth of the points on the mesh for the Fermi surface, the resistivity comes out within 1%, and the wire's differs by under 1%. The full mesh's density of states is within 3% of the converged one. The phonons' own mesh wasn't refined. The phonons were calculated directly at none of the wavevectors that would double the primitive cell, so an instability there could be missed."]}, "run_times": {"this_property": ["PBEsol single point, 2 runs (12 atoms): 7 s (50 k-points) and 21 s (363 k-points) on 4 vCPUs (Intel Xeon).", "PBEsol relaxation (12 atoms, 243 k-points, 6 steps): 24 s on 4 vCPUs (Intel Xeon 6975P-C).", "PBEsol+SOC DFPT electron–phonon coupling with its ground state, Boltzmann resistivity and Eliashberg equations (12 atoms, 72 k-points, 9-point q-mesh, 1,944-point fine k- and q-mesh): 4.0 h on 60 vCPUs (Intel Xeon).", "Together these used 241 vCPU-hours."]}}